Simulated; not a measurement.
{"material": "amorphous Si₆₈Ca₃₂ oxynitride with 23% N", "nominal_atomic_percent": {"Ca": 12.77, "N": 13.82, "O": 46.28, "Si": 27.13}, "how_its_cells_were_made": "The learned potential PET-MAD-S 1.6 cooled 6 melts of about 102 atoms (starting temperature 3700 to 4400 K) at 81 to 96 K/ps, with its pressure corrected to DFT's, to 45% of their starting temperature, and then to 300 K in a few ps. VASP, in r²SCAN+rVV10 without spin, then relaxed each glass's atoms and volume at 0 K. Springs kept the hot anions from pairing. So fast a quench leaves more disorder than a real glass has, and the composition may really crystallise or unmix.", "cell": "Number 3 of 6. One cell's values scatter about the glass's.", "atoms_in_the_cell": {"Ca": 13, "N": 14, "O": 46, "Si": 27}, "structure": {"method": "A learned potential's quench, last relaxed in r²SCAN+rVV10 by our DFT code.", "cubic_cell_side_angstrom": 11.216, "positions_angstrom": {"Ca": [[9.56, 8.34, 2.99], [10.28, 6.55, 11.03], [3.88, 9.44, 5.85], [8.64, 8.04, 8.37], [1.06, 1.31, 9.31], [5.03, 9.03, 9.83], [4.34, 3.57, 1.84], [3.16, 4.29, 10.15], [3.3, 6.04, 4.65], [10.44, 5.14, 5.13], [6.25, 5.45, 9.4], [7.66, 4.94, 2.95], [9.72, 0.46, 7.13]], "N": [[3.94, 7.5, 1.21], [5.57, 0.79, 0.9], [7.29, 11.03, 2.87], [3.09, 8.29, 3.9], [10.12, 11.21, 2.11], [2.11, 9.41, 1.89], [10.01, 4.49, 9.89], [3.09, 2.79, 3.66], [4.76, 3.32, 8.54], [9.85, 5.98, 2.96], [0.54, 1.67, 3.0], [1.3, 6.8, 2.33], [6.55, 1.19, 7.63], [4.74, 2.46, 5.89]], "O": [[2.79, 5.07, 0.96], [8.05, 10.08, 7.59], [5.01, 0.79, 3.85], [8.14, 1.18, 0.68], [1.09, 9.66, 10.44], [6.91, 3.74, 6.81], [1.19, 0.53, 0.52], [6.69, 3.2, 1.65], [5.33, 5.28, 0.22], [2.44, 8.41, 8.67], [6.67, 9.57, 0.51], [0.54, 4.15, 7.65], [5.13, 5.58, 2.88], [7.59, 6.18, 7.67], [3.73, 7.32, 6.57], [2.29, 5.88, 8.4], [4.57, 6.94, 9.12], [0.8, 4.33, 3.53], [5.35, 9.8, 7.76], [2.87, 0.57, 5.38], [10.9, 7.84, 9.17], [10.58, 2.32, 0.52], [1.56, 7.11, 10.87], [0.19, 8.75, 3.98], [3.42, 10.64, 11.15], [2.58, 2.03, 7.52], [9.38, 4.35, 7.13], [10.12, 0.23, 5.04], [10.3, 2.16, 8.44], [4.96, 9.75, 2.44], [4.81, 0.7, 9.56], [9.03, 1.9, 3.24], [6.71, 7.13, 1.52], [9.01, 8.2, 0.79], [0.99, 2.42, 5.41], [3.53, 2.27, 0.06], [0.8, 0.26, 7.21], [3.03, 4.37, 6.54], [0.08, 4.81, 0.96], [6.64, 2.49, 10.21], [7.18, 1.7, 5.04], [8.12, 5.37, 5.13], [1.18, 6.01, 5.86], [1.2, 3.3, 10.22], [7.2, 7.64, 10.12], [6.35, 10.52, 5.54]], "Si": [[0.13, 5.49, 2.47], [3.89, 1.69, 4.61], [10.36, 0.92, 3.67], [1.69, 1.25, 6.35], [5.69, 1.96, 8.97], [1.16, 8.21, 9.68], [4.23, 0.87, 11.08], [5.23, 6.33, 1.44], [6.1, 10.59, 1.67], [6.53, 0.39, 4.31], [6.59, 10.67, 7.23], [0.03, 1.17, 1.45], [3.67, 8.78, 2.37], [1.91, 10.28, 0.49], [3.82, 3.09, 7.18], [11.06, 3.71, 10.97], [1.48, 8.34, 3.2], [1.44, 2.83, 3.84], [2.41, 6.6, 1.01], [7.47, 8.11, 0.42], [6.38, 2.31, 6.33], [10.31, 3.77, 8.39], [6.77, 2.04, 0.56], [3.35, 7.12, 8.11], [8.58, 0.74, 2.15], [1.65, 5.13, 7.08], [7.94, 4.99, 6.66]]}}, "density": {"method": "The volume that VASP's r²SCAN+rVV10 gave after the learned potential's quench.", "known_error": "It was 4% from the measured density (root mean square) in 45 oxide glasses and dense films.", "g_per_cm3": 2.6}, "thermal_conductivity": {"method": "Calculated by the harmonic theory of Allen and Feldman, in r²SCAN+rVV10 without spin, by our plane-wave PAW DFT code. That relaxed the cell's atoms again at its volume, to 0.003 eV/Å, and found its force constants by perturbation theory, at 500 eV and Γ. They were interpolated to 4×4×4 wavevectors, with the long-ranged forces of the Born charges. A mode's diffusivity sums its couplings to the others by the heat flux, and we gave that sum's delta function a Gaussian's standard deviation of 1.4 meV, which is four spacings of the lower half of the modes. The modes have Bose–Einstein statistics, and the structure is frozen at every temperature. Anharmonicity, the long free paths of sound waves, any electrons' heat and a film's interfaces are left out.", "known_error": "It usually reads low, and it failed its check on films. For about 55 bulk oxide glasses at room temperature, it gave a median 0.8 of the measured value, and 0.65 to 1.1 for eight in ten. About a quarter of those were measured as diffusivities, which we multiplied by our own heat capacities. For 19 oxide and nitride films the median was 0.8 too, but that range was 0.5 to 1.6, and it predicted the changes between one laboratory's films no better than assuming none. In–Zn and In–Ga–Zn oxides read 0.45 to 0.75, and no oxide of Hf or Zr could be checked. Other temperatures are nearly unchecked, and the cold values can be much lower still, as Si₃N₄'s was at 100 K.", "at_300_k_w_per_m_k": 0.782, "along_x_y_and_z_at_300_k_w_per_m_k": [0.839, 0.69, 0.818], "by_temperature_w_per_m_k": {"100 K": 0.406, "150 K": 0.555, "200 K": 0.656, "250 K": 0.728, "300 K": 0.782, "400 K": 0.856, "500 K": 0.903, "600 K": 0.933}}, "dielectric_response": {"method": "Perturbation theory in r²SCAN+rVV10 by our DFT code, on a shifted 2×2×2 mesh, with the ions' part from the harmonic modes at Γ. One soft mode can dominate that part in a cell.", "known_error": "These weren't themselves checked against measurements. In 356 oxide cells both constants were a median 2% above those of a method in VASP, whose static constant erred by about 25% against measured oxides. That one was 1.6 to 1.8 times too high for five of nine films with much La or Zr, and only 0.4 to 0.6 of the four highest measured constants, those of Nb₂O₅, SrTa₂O₆, LaLuO₃ and a bismuth borate.", "electronic_dielectric_constant": 2.73, "static_dielectric_constant": 7.96, "mean_born_charges_e": {"Ca": 2.35, "N": -2.1, "O": -1.79, "Si": 3.02}}, "run_times": ["r²SCAN+rVV10 relaxation, perturbation theory with a field and Allen–Feldman sums in our DFT code (100 atoms): 439 s on 16 vCPUs (AMD EPYC)."]}